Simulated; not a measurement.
{"formula": "Y2NbRu2", "space_group": "Immm", "property": "relaxed structure and formation energy", "method": {"name": "r²SCAN", "program": "dft", "known_error": "On alloys and other crystals with few anions or none in our tests, it missed measured formation enthalpies by 0.05 eV per atom and volumes by 1.5% on average. Its competing phases and elements may have used any of our builds. Put on one zero, their energies agreed within 0.13 meV per atom in nine of ten, but about one magnetic run in fifty ended in another state."}, "notes": ["A learned potential took the relaxation's first steps, and DFT finished it. No distortion of lower symmetry was looked for, except any that an order of spins or orbitals brings, so the crystal may be unstable against one.", "The hull is built from a list of measured and predicted phases of these elements, in the same method. Most of those were relaxed by a learned potential and then loosely by DFT, which in a few left the potential's cell as it was.", "In our tests the cohesive energies of 22 transition metals missed by 0.4 eV per atom on average, and a compound carries its elements' errors in proportion.", "The states at the Fermi level are averaged over about 0.1 eV.", "The formation energy is relative to hcp Y (ferromagnetic in r²SCAN, unlike the real metal; the moments lower that metal by about 40 meV per Y atom), bcc Nb and hcp Ru.", "Our list of phases has no other structure of this formula, so none was compared."], "structure": {"cell": {"a": 3.926, "b": 5.806, "c": 9.243}, "sites": [["Y", "4i", 0, 0, 0.295], ["Nb", "2b", 0, 0.5, 0.5], ["Ru", "4g", 0, 0.2732, 0]], "relaxed_in": "r²SCAN", "before_relaxation": {"source": "a calculated one from the Alexandria database", "space_group": "Immm", "cell": {"a": 3.995, "b": 5.824, "c": 9.181}, "sites": [["Y", "4i", 0, 0, 0.2952], ["Nb", "2b", 0, 0.5, 0.5], ["Ru", "4g", 0, 0.2736, 0]]}}, "values": {"formation_energy_eV_per_atom": -0.334, "energy_above_hull_meV_per_atom": 11, "cohesive_energy_eV_per_atom": 5.79, "band_gap_eV": 0.0, "states_at_fermi_level_per_eV_per_atom": 0.76, "unenhanced_sommerfeld_coefficient_mJ_per_K2_per_mol_of_atoms": 1.79, "density_g_per_cm3": 7.45, "volume_Å3_per_atom": 21.07, "magnetic_order": "none", "dimensions_of_bonding": 3, "is_polar": false, "nearest_neighbours_Å": {"Nb–Ru": 2.52, "Y–Ru": 3.03}, "neighbours": {"Y": "6 Ru (4 at 3.03 and 2 at 3.15 Å), 4 Nb (2 at 3.36 and 2 at 3.47 Å) and 4 Y at 3.60 Å", "Nb": "4 Ru at 2.52 Å and 8 Y (4 at 3.36 and 4 at 3.47 Å)", "Ru": "2 Nb at 2.52 Å, 2 Ru at 2.63 and 3.17 Å and 6 Y (4 at 3.03 and 2 at 3.15 Å)"}, "shortest_distances_of_other_pairs_Å": {"Nb–Nb": 3.93}, "lowest_mixture_of_other_formulas": [{"formula": "YNbRu2", "space_group": "P4/mmm", "share_of_atoms": 0.547, "formation_energy_eV_per_atom": -0.375, "structure_is_from": "OQMD"}, {"formula": "Y5Ru2", "space_group": "C2/c", "share_of_atoms": 0.368, "formation_energy_eV_per_atom": -0.323, "structure_is_from": "the Materials Project"}, {"formula": "Nb3Ru", "space_group": "P4/mmm", "share_of_atoms": 0.084, "formation_energy_eV_per_atom": -0.247, "structure_is_from": "OQMD"}], "energy_above_that_mixture_meV_per_atom": 11}, "notes_on_the_results": {"notes": ["No lower state came from starting with parallel or opposed spins."]}, "run_times": {"relaxation_and_ground_state": ["The learned potential PET-MAD, first guess at the structure, which DFT may not use (5 atoms): 16 s on 4 vCPUs (AMD EPYC).", "r²SCAN single point, 14 runs: from 8 s (5 atoms, 96 k-points, spin-polarised) to 23 s (10 atoms, 144 k-points, spin-polarised, light settings) on 4 vCPUs (AMD EPYC), summing to 3.5 min.", "r²SCAN single point, 3 runs (10 atoms, spin-polarised, light settings): from 10 s to 13 s (both of those: 180 k-points) on 16 vCPUs (AMD EPYC), summing to 34 s.", "r²SCAN relaxation (5 atoms, 432 k-points, 6 steps): 18 s on 4 vCPUs (AMD EPYC).", "r²SCAN single point with band energies (5 atoms, 576 k-points, bands at 348 k-points): 10 s on 16 vCPUs (AMD EPYC).", "Together these used 28 vCPU-minutes."]}}